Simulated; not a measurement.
{"formula": "NiRhCuIn", "space_group": "F-43m", "property": "orbital make-up of the electronic states", "method": {"name": "r²SCAN, with Löwdin's projections of the states", "program": "our DFT code", "known_error": "In our tests on 61 crystals, our DFT code and VASP agreed within 0.05 eV on a centre and 1 point on a share nine times in ten, but another choice of orbitals often changes a share by 10 to 60% of itself, and typically moves a centre by 0.1 eV, or by 0.3 for an early metal's d and 0.7 for a metal's p."}, "notes": ["Our DFT code projects the states on free atoms' orbitals, made orthogonal by Löwdin's method, and our own script averages over energy, so counts and shares are approximate.", "A shell's centre is the mean energy of the middle 80% of its filled states, over all its element's atoms, and its marks are the means around their 10% and 90% points. Its count includes its share of the bonds, so a formally empty shell has one too.", "Energies are from the Fermi level, and states are counted down to −12 eV, or −17 for In 5s and In 5p. A shell may have gaps between its marks, so its centre is a mean and needn't be a level. Weight in a distant band can pull a mark far out, and the centre too.", "Densities of states are of both spins, and are converged to about 5%, except beside narrow peaks and in dips. Those at the Fermi level are averaged over about 0.1 eV, so beside a steep edge they take in its tail.", "The rest of the states lies in shells that aren't named, such as most elements' outer s, or in no orbital, as between the atoms. Most metals' empty p shells aren't projected on, so their neighbours' counts and shares take in part of that weight.", "These states are calculated without spin–orbit coupling, which would split In 5p."], "structure": {"cell": {"a": 6.053}, "sites": [["Ni", "4a", 0, 0, 0], ["Rh", "4b", 0.5, 0.5, 0.5], ["Cu", "4c", 0.25, 0.25, 0.25], ["In", "4d", 0.75, 0.75, 0.75]], "relaxed_in": "r²SCAN", "starting_structure": "a calculated one from the Alexandria database"}, "values": {"filled_shells": {"Ni 3d": {"electrons_per_atom": 9.0, "centre_eV": -1.32, "lower_mark_eV": -3.0, "upper_mark_eV": -0.5}, "Rh 4d": {"electrons_per_atom": 8.6, "centre_eV": -2.21, "lower_mark_eV": -4.3, "upper_mark_eV": -0.6}, "Cu 3d": {"electrons_per_atom": 9.7, "centre_eV": -2.46, "lower_mark_eV": -3.6, "upper_mark_eV": -1.0}, "In 5s": {"electrons_per_atom": 1.2, "centre_eV": -6.47, "lower_mark_eV": -8.4, "upper_mark_eV": -2.4}, "In 5p": {"electrons_per_atom": 2.3, "centre_eV": -3.61, "lower_mark_eV": -6.1, "upper_mark_eV": -1.2}}, "states_at_the_fermi_level_per_eV_per_atom": 0.24, "mean_states_per_eV_per_atom_in_ranges_from_the_fermi_level": {"−1.5 to 0 eV": 1.99, "−0.3 to 0 eV": 0.54, "0 to 0.3 eV": 0.21, "0 to 1.5 eV": 0.36}, "shares_at_the_fermi_level_percent": {"Rh 4d": 31, "Ni 3d": 28, "In 5p": 14, "Cu 3d": 13, "In 5s": 3, "the rest": 10}, "states_at_the_fermi_level_per_eV_per_atom_of_its_element": {"Ni 3d": 0.27, "Rh 4d": 0.3, "Cu 3d": 0.13, "In 5s": 0.03, "In 5p": 0.13}}, "ground_state": {"method": "r²SCAN", "program": "our DFT code", "energy_above_hull_meV_per_atom": 110, "magnetic_order": "none"}, "notes_on_the_results": {"notes": ["Within 1.5 eV of the Fermi level the density of states, per eV and atom and averaged over about 0.1 eV, is highest (3.66) at −1.40 eV. It stays above half of that from −1.73 to −0.98 eV, which reaches beyond those 1.5 eV. Within 1.5 eV of the Fermi level it is lowest (0.21) at +0.20 eV."]}, "run_times": {"this_property": ["Our DFT code, r²SCAN single point with density of states (4 atoms, 10×10×10 k-mesh, 19×19×19 k-mesh for the density of states): 20 s on 4 vCPUs (AMD EPYC)."]}}